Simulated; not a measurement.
{"formula": "Y6CoSb2", "space_group": "P-62m", "property": "electric field gradients and quadrupole couplings", "method": {"name": "r²SCAN+rVV10", "program": "dft", "known_error": "In our tests on 74 crystals, none a known magnet or with a U, 83 quadrupole couplings lay typically 10% from the measured ones, but small ones can be far off, and in four salts with nearly degenerate d orbitals Fe's Mössbauer splittings were mostly 1.6 to 3 times too large."}, "notes": ["The gradients are for atoms at rest. Vzz is the tensor's principal value of largest size. A coupling is the size of eQVzz/h, for the isotope's tabulated quadrupole moment Q (Stone, IAEA, INDC(NDS)-0833, 2021). A site's number counts its element's sites in the structure's order.", "Spin–orbit coupling is left out, which can move the gradients at and beside Sb. In our tests it moved some heavy elements' by next to nothing, and Bi's in Bi₂Se₃ by over half.", "The gradients are those of the magnetic state, whose order, uneven filling of the orbitals or slight distortion can give a site a gradient or an asymmetry that the structure's symmetry forbids. Where it makes a site's atoms differ, the largest is given. An NQR line leaves out the hyperfine field of that order, which would split it.", "The remaining notes are on the crystal's structure and ground state.", "r²SCAN puts the magnetic metals Cr, Fe and Co too low in energy beside many of their compounds, so one that has been made can seem unstable, most of all where that element is among its competing phases.", "r²SCAN+rVV10 can give a metal moments that are too large, or that the real one lacks, and can choose the wrong order."], "caution": "Some of these results are doubtful; see the notes after them.", "structure": {"cell": {"a": 8.227, "c": 4.12}, "sites": [["Y", "3f", 0.4017, 0, 0], ["Y", "3g", 0.7612, 0, 0.5], ["Co", "1a", 0, 0, 0], ["Sb", "2d", "1/3", "2/3", 0.5]], "relaxed_in": "r²SCAN+rVV10", "starting_structure": "a calculated one from the Open Quantum Materials Database"}, "values": {"sites": {"Y1": {"Vzz_1e21_V_per_m2": -2.47, "asymmetry": 0.49}, "Y2": {"Vzz_1e21_V_per_m2": -3.47, "asymmetry": 0.37}, "Co": {"Vzz_1e21_V_per_m2": 3.05, "asymmetry": 0.0, "isotope": "59Co", "quadrupole_coupling_size_MHz": 31.0, "highest_NQR_line_MHz": 6.64}, "Sb": {"Vzz_1e21_V_per_m2": -2.62, "asymmetry": 0.0, "Vzz_axis": "along c", "isotope": "121Sb", "quadrupole_coupling_size_MHz": 34.3, "highest_NQR_line_MHz": 10.3}}}, "ground_state": {"method": "r²SCAN+rVV10", "program": "dft", "energy_above_hull_meV_per_atom": 19, "magnetic_order": "ferromagnetic"}, "notes_on_the_results": {"notes": ["By Löwdin's projections, Sb's p orbital along the axis of Vzz holds 1.33 electrons, and the two across it 1.31 each on average. These counts move charge from anions to cations, so they compare only between sites with like neighbours, and to about 0.03 electron. In our tests an imbalance of under 0.2 electron followed the gradient poorly.", "At Y1, Y2 and Co, a coarser mesh of k-points may change the gradient by up to a quarter, or by 0.04 × 10²¹ V/m² where it is small."]}, "run_times": {"this_property": ["r²SCAN+rVV10 single point with electric field gradients, 2 runs (9 atoms, spin-polarised): 49 s (1,024 k-points) and 2.0 min (2,000 k-points) on 16 vCPUs (AMD EPYC).", "r²SCAN+rVV10 single point (9 atoms, 432 k-points, spin-polarised): 57 s on 16 vCPUs (AMD EPYC).", "Together these used 61 vCPU-minutes."]}}